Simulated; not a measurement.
{"formula": "LaBiOS2", "space_group": "P4/nmm", "property": "point defect", "of": {"defect": "O vacancy"}, "method": {"name": "r²SCAN+rVV10 supercell at one k-point, searched from several starting structures in PBEsol, corrected for its size, and set against HSE06's band edges", "program": "VASP 6.6.1, with our DFT code for the band edges and the permittivity, and pydefect 0.10.1 for the correction", "known_error": "Seven anion vacancies' levels were 0.6 eV from measured ones on average; formation energies were 0.5 eV off for Schottky and Frenkel pairs, nearly all in halides, and a like calculation of neutral oxygen vacancies was 0.8 eV off."}, "notes": ["Charges from +2 to 0 were calculated, in a supercell of 80 atoms whose images lie 11.4 Å apart. There, at one mean-value k-point, away from Γ, VASP relaxed five defect structures with PBEsol, and then, with r²SCAN+rVV10, the best at each charge that the defect held. A relaxation stops, often at its first step in the second functional, once it is predicted to gain under 4 meV more in the first or 8 meV in the second, and that gain is counted. One that runs out of steps may have up to 50 meV left. The size correction (after Kumagai and Oba) uses a static permittivity taken as 20 to over 200 by axis. In our DFT code's perturbation theory with r²SCAN a polar vibration is imaginary, at 80i cm⁻¹, so the crystal has no static permittivity of its own, and that vibration is taken as real and very soft.", "The remaining notes are on the crystal's structure and ground state.", "The ground state's two gaps alone don't show whether spin–orbit coupling has inverted the bands.", "Without spin–orbit coupling, the gap in r²SCAN+rVV10 of a compound of Pb, Bi or Po can be far wider than the real one, as it is in PbTe and Bi₂Te₃.", "With spin–orbit coupling a gap in r²SCAN+rVV10 is usually too narrow, unless the bands are inverted, so it needn't be nearer the real one than the gap without."], "caution": "Some of these results are doubtful; see the notes after them.", "structure": {"origin_choice": 2, "cell": {"a": 4.031, "c": 13.976}, "sites": [["La", "2c", 0.25, 0.25, 0.0895], ["Bi", "2c", 0.25, 0.25, 0.6303], ["O", "2a", 0.75, 0.25, 0], ["S", "2c", 0.25, 0.25, 0.3902], ["S", "2c", 0.25, 0.25, 0.8084]], "relaxed_in": "r²SCAN+rVV10", "starting_structure": "a calculated one from the Materials Project"}, "values": {"host_band_gap_eV": 1.24, "stable_charges": [2, 1, 0], "further_charges_may_be_stable": true, "transition_levels": [{"charges": "+2/+1", "above_valence_band_eV": 1.24, "below_conduction_band_eV": 0.0, "kind": "shallow donor"}, {"charges": "+1/0", "above_valence_band_eV": 1.24, "below_conduction_band_eV": 0.0, "kind": "shallow donor"}], "formation_energy_with_fermi_level_at_valence_band_top_eV": {"+2": -2.12, "+1": -0.89, "0": 0.35}, "formation_energy_with_fermi_level_in_mid_gap_eV": -0.88, "growth_for_these_energies": {"favours_the_defect": "most", "chemical_potentials_from_elements_at_0_K_eV": {"O": -3.14}, "in_equilibrium_with": ["elemental Bi", "solid LaBiS₃ (structure by analogy)", "solid La₁₀OS₁₄ from the Materials Project"]}, "opposite_growth": {"chemical_potentials_from_elements_at_0_K_eV": {"O": -2.41}, "in_equilibrium_with": ["solid Bi₂S₃ from the Materials Project", "solid La₂O₂(SO₄) from the Materials Project"], "adds_to_formation_energy_eV": 0.73}}, "ground_state": {"method": "r²SCAN+rVV10", "program": "our DFT code", "energy_above_hull_meV_per_atom": 0, "magnetic_order": "none"}, "notes_on_the_results": {"notes": ["The perfect crystal gains by a distortion that a defect or a carrier set off in another calculation, so it is probably unstable at 0 K, and these numbers are for the undistorted form.", "Aligned by the mean electrostatic potential, HSE06's valence-band top lies 0.20 eV below r²SCAN+rVV10's, and its conduction-band bottom 0.02 eV above r²SCAN+rVV10's, whose gap is 1.02 eV with the supercell's settings. These values leave out spin–orbit coupling, which narrows the ground state's gap by 0.54 eV. Unless it is said below, a deep level stays put while those edges move, so its depth changes by that edge's shift.", "The level (+2/+1) is shallow: no deeper state of its electron was found by a search that began in PBEsol, and a hydrogen-like model with a calculated band mass of 0.25 free-electron masses binds it by under 0.01 eV. The level (+1/0) is shallow: no deeper state of its electron was found by a search that began in PBEsol, and a hydrogen-like model with a calculated band mass of 0.25 free-electron masses binds it by under 0.01 eV.", "At a charge of +2, its 4 nearest La (at first 2.37 Å away) move about 0.25 Å outwards, and its 4 nearest O (at first 2.85 Å away) move about 0.2 Å inwards.", "No run was made at a negative charge, since the search stops where PBEsol shows no level of the defect's own for more electrons, so such a state isn't ruled out.", "O₂ is taken as no richer than at 1000 K and 1 bar, and all else is at 0 K. With the Fermi level less than 1.06 eV above the valence-band top its energy is below zero, so it would form until it had pushed the Fermi level back.", "The remaining notes are on the crystal's structure and ground state.", "Learned potentials relaxed some other structures of this formula and put them higher, and DFT didn't calculate them, so one may still be lower."]}, "run_times": {"this_property": ["Our DFT code, r²SCAN single point, 2 runs (10 atoms): 9 s (36 k-points) and 12 s (243 k-points) on 4 vCPUs (AMD EPYC).", "Our DFT code, r²SCAN single point with band energies, 6 runs (10 atoms): from 8 s (36 k-points, bands at 7 k-points) to 15 s (36 k-points, bands at 41 k-points) on 4 vCPUs (AMD EPYC), summing to 61 s.", "Our DFT code, HSE06 single point with band energies (10 atoms, 98 k-points, bands at 1 k-point): 63 s on 16 vCPUs (AMD EPYC).", "Our DFT code, r²SCAN DFPT Γ-point phonons, permittivity and Born charges with their ground state (10 atoms, 128 k-points, 1,024-point k-mesh for the density and further k-points of its own for the field's response): 54 s on 16 vCPUs (AMD EPYC).", "pydefect, finite-size charge corrections, 4 runs: 3 to 6 s each on 4 vCPUs, summing to 17 s.", "Its runs, timed or not, include those on the perfect crystal, and any on an element, but not those behind its hull of competing phases."]}}